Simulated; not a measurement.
{"formula": "Ba5O(PO4)3", "space_group": "P6_3/m", "property": "refractive index and optical absorption", "method": {"name": "r²SCAN by independent particles, moved to HSE06's gap, without excitons, local fields, phonons or spin–orbit coupling", "program": "dft", "known_error": "We have no test on magnets, and in our tests on 54 other crystals with direct gaps over 1.2 eV, it missed the refractive index measured below the gap by 3% on average."}, "notes": ["In a magnet one shift for all transitions is crude, and those within an ion's own shell, which colour many such crystals, are missing.", "The onsets share the error of HSE06's gap. We have no test on such magnets, and in our tests on 44 magnetic insulators of 3d metals HSE06 missed the measured gap by 0.7 eV on average.", "The remaining notes are on the crystal's structure and ground state.", "Where the moments lie on non-metals, the gap in r²SCAN can be far narrower than a hybrid functional's.", "r²SCAN can choose the wrong magnetic order, or give one to a crystal that really has none."], "values": {"refractive_index_at_long_wavelengths": 1.66, "electronic_permittivity": 2.75, "refractive_index_at_589_nm": 1.68, "refractive_index_at_589_nm_by_polarisation": {"across c": 1.69, "along c": 1.67}, "birefringence_at_long_wavelengths": 0.013, "birefringence_at_589_nm": 0.017, "abbe_number": 39, "onset_of_direct_absorption_at_1_per_μm_eV": 3.21, "onset_above_band_gap_eV": 0.11, "onset_of_direct_absorption_at_10_per_μm_eV": 8.34, "direct_absorption_at_589_nm_per_μm": 0, "efficiency_of_an_ideal_solar_cell_0.5_μm_thick_by_direct_absorption_percent": 2.4}, "structure": {"cell": {"a": 10.25, "c": 7.747}, "sites": [["Ba", "4f", "1/3", "2/3", 0.0007], ["Ba", "6h", 0.02, 0.2662, 0.25], ["P", "6h", 0.4032, 0.367, 0.25], ["O", "2a", 0, 0, 0.25], ["O", "6h", 0.1356, 0.6564, 0.25], ["O", "6h", 0.5445, 0.1223, 0.25], ["O", "12i", 0.0832, 0.349, 0.5877]], "relaxed_in": "r²SCAN", "starting_structure": "a calculated one from the Alexandria database"}, "ground_state": {"method": "r²SCAN", "program": "dft", "energy_above_hull_meV_per_atom": 47, "magnetic_order": "antiferromagnetic"}, "notes_on_the_results": {"notes": ["Every transition is moved up by 1.58 eV, which makes the least direct gap 3.17 eV, as in HSE06. The band gap in HSE06 is 3.10 eV, and without phonons nothing is absorbed between the two.", "The transition across r²SCAN's least direct gap, at A, is forbidden or nearly so: its Kane energy 2|p|²/m is under 0.01 eV. No transition at that point up to 3.0 eV higher has a mean Kane energy of 1 eV.", "Up to 10 eV, the mean ε₂, smoothed by 0.1 eV, has a peak of 0.34 at 3.4 eV.", "Sunlight (AM1.5G) offers 1.4 mA/cm² above the band gap of 3.10 eV, of which a film 500 nm thick on a mirror, with no reflection at its front, absorbs 0.9 by direct transitions. With only the radiative loss of a perfect absorber with that gap, a film's efficiency would be 2.4%.", "The remaining notes are on the crystal's structure and ground state.", "In rougher runs, whose k-points may differ, another magnetic order lies only 2.7 meV per magnetic atom above the one that is given, and has a gap in r²SCAN that is about 0.3 eV narrower."]}, "run_times": {"this_property": ["HSE06 single point with band energies (42 atoms, 12 k-points, bands at 4 k-points, spin-polarised): 1.7 min on 32 vCPUs (AMD EPYC).", "r²SCAN single point with independent-particle optics (42 atoms, 80 k-points, 335 bands, k·p interpolation between the k-points, spin-polarised): 2.8 min on 16 vCPUs (AMD EPYC).", "r²SCAN single point with independent-particle optics (42 atoms, 80 k-points, 1 k-point for the optics, 113 empty bands, spin-polarised): 99 s on 16 vCPUs (AMD EPYC).", "Together these used 2.1 vCPU-hours."]}}